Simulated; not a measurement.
{"formula": "ScMnRhPt", "space_group": "F-43m", "property": "magnetic ground state among collinear orders", "method": {"name": "r²SCAN", "program": "dft", "known_error": "On metals of V to Ni other than oxides and halides in our tests, it told rightly whether a magnet has a net moment or is an antiferromagnet in 82 of 96, made strong magnets' net moments 14% too large on average, and gave moments to 13 of 22 that have no magnetic order. Its competing phases and elements may have used any of our builds. Put on one zero, their energies agreed within 0.13 meV per atom in nine of ten, but about one magnetic run in fifty ended in another state."}, "notes": ["The moments are spins alone, and a site's is that within a sphere whose radius is about 0.4 of its atom's shortest bond.", "The values with spin–orbit coupling rest on a further run, with no atom moved and the spins started along c. All the others leave it out.", "The polarisation is averaged over about 0.1 eV.", "Moments that are too large can reverse the polarisation's sign, as they do in iron.", "In our tests r²SCAN made most magnetic metals' net moments too large, a few by over half. A weak moment can be several times too large, and even a large one may not be real."], "caution": "Some of these results are doubtful; see the notes after them.", "structure": {"cell": {"a": 6.319}, "sites": [["Sc", "4a", 0, 0, 0], ["Mn", "4b", 0.5, 0.5, 0.5], ["Rh", "4c", 0.25, 0.25, 0.25], ["Pt", "4d", 0.75, 0.75, 0.75]], "relaxed_in": "r²SCAN", "starting_structure": "a calculated one from the Alexandria database"}, "values": {"magnetic_order": "ferromagnetic", "kind_of_order_is_decided_in_this_method": true, "net_moment_μB_per_formula_unit": 4.89, "magnetisation_T": 0.9, "site_moments_μB": {"Sc": -0.03, "Mn": 4.13, "Rh": 0.54, "Pt": 0.27}, "spin_polarisation_at_fermi_level_percent": 39, "with_spin_orbit": {"sizes_of_spin_moments_μB": {"Mn": 4.12, "Rh": 0.54, "Pt": 0.26}, "net_spin_moment_μB_per_formula_unit": 4.88}, "without_it_on_the_same_k_points": {"sizes_of_spin_moments_μB": {"Mn": 4.13, "Rh": 0.54, "Pt": 0.27}, "net_spin_moment_μB_per_formula_unit": 4.89}, "list_of_orders": [{"order": "parallel spins", "energy_meV_per_magnetic_atom": 0}, {"order": "spins opposed in 1/4 of the Mn–Mn pairs at 4.47 Å and half at 6.32 Å", "energy_meV_per_magnetic_atom": 55}, {"order": "spins opposed in 2/3 of the Mn–Mn pairs at 4.47 Å and none at 6.32 Å", "energy_meV_per_magnetic_atom": 72}, {"order": "spins opposed in 2/3 of the Mn–Mn pairs at 4.47 Å and 1/3 at 6.32 Å", "energy_meV_per_magnetic_atom": 75}]}, "ground_state": {"method": "r²SCAN", "program": "dft", "energy_above_hull_meV_per_atom": 14}, "notes_on_the_results": {"notes": ["By their coarse meshes of k-points, the list's energies can be several meV off.", "This is the lowest state found from six collinear starts. The list's distances and energies, per Mn, are from rougher runs with fewer k-points, on the structure relaxed from parallel spins. With the two compared states relaxed and with the full k-points, the best other state (spins opposed in 2/3 of the pairs at 4.47 Å and none at 6.32 Å) lies 46 meV per Mn higher. The list leaves out further states, from +78 up.", "The best other state, which lay at +72 meV per Mn in the rougher runs, has relaxed into a structure that differs from the ground state's by a strain of up to 6.6%. A start with parallel spins that is relaxed from there reaches no clearly lower form."]}}